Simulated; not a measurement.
{"formula": "CaNiGe2O6", "space_group": "C2/c", "property": "lattice thermal conductivity", "of": {"temperature_K": 300}, "method": {"name": "the phonons' Boltzmann equation with three-phonon, four-phonon and isotope scattering but none by spins, and wave-like tunnelling between branches, on forces from r²SCAN+U", "program": "The DFT code, phono3py 4.13 and FourPhonon 1.3, with our own scripts for the force constants", "known_error": "In our test of r²SCAN near 300 K on 44 crystals that are bonded in three dimensions, it lay typically 13% above single crystals' measured values and 50% above polycrystals', and one in ten was off by a factor of 2. None of those was a metal or a magnet, or held hydrogen."}, "notes": ["The crystal is taken as perfectly ordered, and any mixing of its elements on one kind of site, as in a solid solution, would usually lower the conductivity, and greatly if their masses differ widely.", "The conductivity is a mean over directions, for the perfect lattice as it is at 0 K, whether or not that survives to this temperature.", "The force constants were fitted to the forces in 36 randomly displaced supercells, with Born charges found by perturbation theory with PBEsol+U, on the crystal as relaxed in that, with a U of 6.2 eV on Ni.", "The forces are those of the antiferromagnetic state that was calculated, at 0 K. Heat that the spins carry is left out, and so is their scattering of phonons. That scattering would lower the lattice's part, above all where the spins are disordered. In our test at 300 K, MnF₂, MnO and MnTe, and NiO and Fe₂O₃ with a U, came out at 0.7 to 1.4 times their measured conductivities, but Cr₂O₃ at 3.4 times.", "The strongest bonds set the cubic forces' share, which says little of a loosely held atom.", "The carriers' medians are weighted by the heat that each mode carries, and that of the free path needn't be the product of the other two. These medians follow whichever modes still carry the heat, so more scattering can raise them.", "Branches are counted from the lowest at each wavevector.", "The phonons' mesh has 350 wavevectors, and a listed mode's share of the heat is that of all its equivalent wavevectors together. The modes nearest Γ also stand for the longer waves that the mesh misses, so their shares, and those of the lowest frequencies, depend on the mesh.", "Tunnelling between branches is in the conductivity, and is left out of the shares of the heat and of the medians.", "An element's sites are numbered in the order in which the structure lists them.", "The heat capacity and the diffusivity too are the vibrations' alone.", "Wavevectors q are in the reciprocal axes of the conventional cell.", "The remaining notes are on the crystal's structure and ground state.", "In our tests on oxides of divalent Mn or Ni, the gap in r²SCAN with a U was mostly too narrow, by up to 1.8 eV.", "r²SCAN+U can choose the wrong magnetic order, or give one to a crystal that really has none."], "structure": {"cell": {"a": 10.123, "b": 8.917, "c": 5.414, "beta": 105.36}, "sites": [["Ca", "4e", 0, 0.1973, 0.25], ["Ni", "4e", 0, 0.5877, 0.25], ["Ge", "8f", 0.2152, 0.0987, 0.7763], ["O", "8f", 0.108, 0.4098, 0.1328], ["O", "8f", 0.1371, 0.2645, 0.6587], ["O", "8f", 0.1402, 0.0299, 0.0183]], "relaxed_in": "r²SCAN+U (U = 2.4 eV on Ni)", "starting_structure": "a calculated one from the Materials Project"}, "values": {"conductivity_W_per_m_K": 5.8, "conductivity_by_axis_W_per_m_K": {"a": 5.3, "b": 4.6, "c": 7.1}, "principal_conductivities_W_per_m_K": [4.6, 5.3, 7.3], "isotopically_pure_conductivity_W_per_m_K": 5.8, "conductivity_in_100_nm_grains_W_per_m_K": 4.2, "conductivity_by_axis_within_one_100_nm_grain_W_per_m_K": {"a": 3.7, "b": 3.3, "c": 5.5}, "frequency_below_which_heat_is_carried_in_100_nm_grains_cm-1": {"50%": 88, "90%": 231}, "percent_of_heat_by_the_lowest_three_branches_in_100_nm_grains": 61, "lattice_thermal_diffusivity_mm2_per_s": 2.2, "isochoric_heat_capacity_MJ_per_m3_K": 2.62, "heat_carriers": {"median_free_path_nm": 26, "median_speed_km_per_s": 3.2, "median_lifetime_ps": 8.0, "percent_of_heat_capacity_that_carries_half_the_heat": 0.95}, "frequency_below_which_heat_is_carried_cm-1": {"50%": 70, "90%": 200}, "percent_of_heat_by_frequency_cm-1": {"0 to 50": 32, "50 to 100": 36, "100 to 150": 16, "150 to 200": 6, "200 to 250": 4, "250 to 300": 2, "over 300": 4}, "percent_of_heat_by_branch": {"1": 22, "2": 27, "3": 22, "4": 4, "5": 3, "6": 2, "7 to 60": 20}, "modes_that_carry_the_most_heat": [{"branch": 3, "at": "q = (1/5, 0, 0)", "equivalent_wavevectors": 2, "frequency_cm-1": 46, "speed_km_per_s": 6.6, "lifetime_ps": 40, "percent_of_heat": 5.0}, {"branch": 3, "at": "q = (0, 0, 1/7)", "equivalent_wavevectors": 2, "frequency_cm-1": 61, "speed_km_per_s": 6.4, "lifetime_ps": 17, "percent_of_heat": 2.8}, {"branch": 2, "at": "q = (0, 0, 1/7)", "equivalent_wavevectors": 2, "frequency_cm-1": 32, "speed_km_per_s": 3.5, "lifetime_ps": 48, "percent_of_heat": 2.3}, {"branch": 2, "at": "q = (0, 1/5, 0)", "equivalent_wavevectors": 2, "frequency_cm-1": 28, "speed_km_per_s": 3.7, "lifetime_ps": 46, "percent_of_heat": 2.1}, {"branch": 3, "at": "q = (0, 1/5, 0)", "equivalent_wavevectors": 2, "frequency_cm-1": 42, "speed_km_per_s": 5.4, "lifetime_ps": 21, "percent_of_heat": 2.1}, {"branch": 3, "at": "q = (0, 1/5, 1/7)", "equivalent_wavevectors": 4, "frequency_cm-1": 73, "speed_km_per_s": 5.7, "lifetime_ps": 10, "percent_of_heat": 2.1}, {"branch": 2, "at": "q = (1/5, 0, −1/7)", "equivalent_wavevectors": 2, "frequency_cm-1": 36, "speed_km_per_s": 3.7, "lifetime_ps": 38, "percent_of_heat": 1.9}, {"branch": 1, "at": "q = (1/5, 1/5, 0)", "equivalent_wavevectors": 4, "frequency_cm-1": 32, "speed_km_per_s": 3.2, "lifetime_ps": 32, "percent_of_heat": 1.8}], "heat_capacity_weighted_anharmonic_linewidth_percent_of_frequency": 1.8, "cubic_forces_at_classical_thermal_displacements_percent_of_harmonic": 15, "four_phonon_percent_of_heat_carrying_phonons_scattering": 7, "tunnelling_percent_of_conductivity": 9}, "ground_state": {"method": "r²SCAN+U", "program": "dft", "energy_above_hull_meV_per_atom": 6, "magnetic_order": "antiferromagnetic"}, "notes_on_the_results": {"notes": ["The direction of the lowest principal value lies along b.", "The conductivity would be 7% higher without four-phonon scattering, and unchanged in the relaxation-time approximation.", "Our own correction for the longest sound waves, which phono3py's mesh samples poorly, gives 14% of the conductivity.", "The grains' walls are taken to scatter every phonon. The conductivity in grains includes 0.50 W/(m K) of tunnelling, which was calculated again with the walls' scattering added to the modes' widths. The values by axis within one grain include tunnelling.", "Tunnelling isn't calculated again for the mean values without four-phonon scattering and with one isotope of each element, but is held at 0.50 W/(m K).", "By the fitted force constants, the lowest optical mode at Γ is 93 cm⁻¹, moving the atoms mostly along c, with 62% of its kinetic energy on Ge and 36% on O (32% on O3); and the lowest mode of the waves that double the cell, at q = (1/2, 1/2, 0), is 67 cm⁻¹, with 51% of its kinetic energy on Ge, 23% on O, 14% on Ni and 12% on Ca. A mode can be low because its atoms are heavy, so these shares needn't show which atom is held most loosely.", "A separate calculation of its harmonic spectrum, by frozen waves, found no imaginary mode at its own wavevectors."]}, "run_times": {"this_property": ["Drawing of randomly displaced supercells: 3 s on 4 vCPUs (Intel Xeon).", "r²SCAN+U single point, 40 runs (spin-polarised): from 27 s (120 atoms, 3 k-points) to 2.2 min (200 atoms, 4 k-points) on 16 vCPUs (AMD EPYC), summing to 46 min.", "PBEsol+U single point, 2 runs (40 atoms, spin-polarised): 17 s (24 k-points) and 61 s (84 k-points) on 4 vCPUs.", "PBEsol+U relaxation (40 atoms, 24 k-points, spin-polarised, 6 steps): 43 s on 4 vCPUs (AMD EPYC 9R45).", "PBEsol+U single point with band energies, 2 runs (40 atoms, 84 k-points, spin-polarised): 2.4 min (bands at 58 k-points) and 3.5 min (bands at 15 k-points) on 4 vCPUs (Intel Xeon).", "PBEsol+U DFPT permittivity and Born charges with their ground state (40 atoms, 45 k-points, further k-points of its own for the field's response, spin-polarised): 85 s on 16 vCPUs (AMD EPYC).", "phono3py and FourPhonon, phonon Boltzmann transport with three-phonon scattering and randomly sampled four-phonon processes, after a fit of force constants to given forces (20 atoms, 350 three-phonon q-points): 5.3 min on 16 vCPUs (AMD EPYC).", "Together these used 15 vCPU-hours."]}}